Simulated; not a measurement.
{"formula": "CsNb4Br11", "space_group": "Pmma", "property": "point defect", "of": {"defect": "Nb vacancy", "site": ["Nb", "4j", 0.1388, 0.5, 0.8787]}, "method": {"name": "r²SCAN+rVV10 supercell at one k-point, searched from several starting structures in PBEsol, corrected for its size, and set against HSE06's band edges", "program": "VASP 6.6.1, with our DFT code for the band edges and the permittivity, and pydefect 0.10.1 for the correction"}, "caution": "Some of these results are doubtful; see the notes after them.", "structure": {"cell": {"a": 16.961, "b": 7.289, "c": 7.014}, "sites": [["Cs", "2e", 0.25, 0, 0.4954], ["Nb", "4g", 0, 0.2934, 0], ["Nb", "4j", 0.1388, 0.5, 0.8787], ["Br", "2f", 0.25, 0.5, 0.584], ["Br", "4i", 0.0849, 0, 0.1379], ["Br", "4j", 0.0873, 0.5, 0.2224], ["Br", "4k", 0.25, 0.2623, 0.0137], ["Br", "8l", 0.0778, 0.245, 0.6777]], "relaxed_in": "r²SCAN+rVV10", "starting_structure": "a measured one from the Crystallography Open Database"}, "values": {"stable_charges": null, "transition_levels": null, "formation_energy_with_fermi_level_at_valence_band_top_eV": null, "formation_energy_with_fermi_level_in_mid_gap_eV": null}, "ground_state": {"method": "r²SCAN+rVV10", "program": "our DFT code", "energy_above_hull_meV_per_atom": 0, "magnetic_order": "none"}, "notes_on_the_results": {"notes": ["Charges from +3 to −1 were calculated, in a supercell of 64 atoms whose images lie 10.1 Å apart. There, at one mean-value k-point, away from Γ, VASP relaxed seven defect structures with PBEsol, and then, with r²SCAN+rVV10, the best at each charge that the defect held. A relaxation stops, often at its first step in the second functional, once it is predicted to gain under 4 meV more in the first or 8 meV in the second, and that gain is counted. One that runs out of steps may have up to 50 meV left. The size correction (after Kumagai and Oba) uses a static permittivity of 6.5 to 9.9 by axis, from our DFT code's perturbation theory with r²SCAN. That functional gives this crystal a direct gap of only 0.51 eV, so the permittivity is a rough one, from a coarse k-mesh that avoids the points of high symmetry. Of two sites it is on the one that is lowest at a charge of +1, by 0.91 eV in PBEsol. Its other charges were started only there, and on another site its levels may differ.", "The band edges are HSE06's, by our DFT code, 1.1 eV apart. Aligned by the mean electrostatic potential, HSE06's valence-band top lies 0.35 eV below r²SCAN+rVV10's, and its conduction-band bottom 0.29 eV above r²SCAN+rVV10's, whose gap is 0.46 eV with the supercell's settings. Unless it is said below, a deep level stays put while those edges move, so its depth changes by that edge's shift.", "The defect's levels aren't settled, since at every charge that was calculated some of the charge was in a band, and not on the defect.", "The remaining notes are on the crystal's structure and ground state.", "In r²SCAN+rVV10, a gap as narrow as this crystal's is often half the real one, or less."], "on_the_method": {"known_error": "This sort of defect wasn't checked systematically, but donors' levels deeper than 0.1 eV were 0.4 eV from measured ones on average, and anion vacancies' 0.6 eV; formation energies were 0.5 eV off for Schottky and Frenkel pairs, nearly all in halides, and a like calculation of neutral oxygen vacancies was 0.8 eV off."}}, "run_times": {"this_property": ["Our DFT code, r²SCAN single point (32 atoms, 12 k-points): 16 s on 4 vCPUs (AMD EPYC).", "Our DFT code, r²SCAN single point (32 atoms, 60 k-points): 17 s on 16 vCPUs (AMD EPYC).", "Our DFT code, r²SCAN single point with band energies, 3 runs (32 atoms): from 9 s (24 k-points, bands at 4 k-points) to 27 s (36 k-points, bands at 39 k-points) on 16 vCPUs (AMD EPYC), summing to 58 s.", "Our DFT code, HSE06 single point with band energies (32 atoms, 12 k-points, bands at 2 k-points): 3.6 min on 32 vCPUs (AMD EPYC).", "Our DFT code, r²SCAN DFPT permittivity and Born charges with their ground state (32 atoms, 12 k-points): 12 min on 16 vCPUs (Intel Xeon).", "Our DFT code, r²SCAN DFPT Γ-point phonons with their ground state (32 atoms, 12 k-points): 86 min on 16 vCPUs (AMD EPYC).", "pydefect, finite-size charge corrections, 7 runs: 2 to 3 s each on 4 vCPUs (AMD EPYC), summing to 17 s.", "Its runs, timed or not, include those on the perfect crystal, and any on an element, but not those behind its hull of competing phases."]}}